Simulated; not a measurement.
{"formula": "Si", "crystal": "Si", "space_group": "Fd-3m", "property": "how much a point defect lowers the lattice thermal conductivity", "of": {"defect": "V between the atoms", "charge": 2, "unpaired_electrons": 3, "masses_amu": {"V": 50.9}, "1e20_per_cm3_as_percent_of_the_atoms": 0.2}, "series": ["Defects between the atoms in Si, at a charge of +2, as scatterers of heat", "V between the atoms in Si, at each charge, as a scatterer of heat", "V between the atoms in different crystals, at a charge of +2, as a scatterer of heat"], "method": {"programs": "VASP 6.6.1 for the forces, phono3py 4.13 for three-phonon scattering and the Boltzmann equation, FourPhonon 1.3 for four-phonon scattering, and our own scripts for the sum over the three lowest branches, isotope scattering (by Tamura's formula), relaxations, force constants and T-matrix", "steps": ["The defect's spin and starting structure were taken from a separate search of ours in VASP, among several structures. By that search's energies in r²SCAN, set against HSE06's band edges, this is its stable charge for Fermi levels from 0 to 0.43 eV above the valence-band top, in a gap of 1.14 eV.", "It was relaxed in r²SCAN in supercells of 64 and 216 sites, and from r²SCAN's structure in HSE06 and in PBEsol in 64, each at that method's own lattice constants, in a uniform background charge, with its spin held. Since one k-point can distort a defect in the small supercell, r²SCAN relaxed it there with 4 symmetric ones, and the force that one alone then leaves was taken out of the other two methods' relaxations. Its distances and stretching constants are given for the large supercell in r²SCAN, and for the small one in the other two. ", "In each of those, force constants were calculated for the guest and its first neighbours, and for any far-moved or spin-bearing atoms and their neighbours, by moves of ±0.02 Å, with symmetry used for equivalent atoms. HSE06 and PBEsol take the change from the small supercell to the large one from r²SCAN. Further out, to about 11 Å, the change in the force constants comes from the defect's strain and the pure crystal's third-order constants.", "Each phonon's rate of scattering is the T-matrix's, which holds to all orders for one defect in an endless crystal (after Mingo and others, 2010). It's averaged over the defect's orientations, multiplied by the concentration, and added to the phonon's other rates. A rate that is given for a frequency is a weighted mean over the phonons within about 12% of it, each scaled to it as the fourth power (or within about 20% and as the square, for the pure crystal's). So near a sharp resonance it can be far from the rate at that very frequency. Mass and bonds interfere, so their separate parts don't add up to the whole. A resonance here is a frequency at which one scattering channel's phase shift rises through an odd multiple of π/2, where that channel scatters as strongly as it can. It may be sharp or very broad, and is counted only if the shift goes on by at least 0.1π before it falls back. The shifts are found with the crystal's spectrum smoothed over about 0.2% of its highest frequency, so a resonance that needs a sharper feature of that spectrum, such as a flat band's edge, isn't counted. In 200 tests on coarser grids of frequencies and wavevectors, 96% gave the same result within 3%. In the others the lowest resonance moved by up to 60%, or was found on only one grid.", "The pure crystal was relaxed in each method, at 0 K and with no thermal expansion. HSE06's was relaxed in r²SCAN with the hybrid's change in the forces and stress added, as found in a supercell of 64 atoms.", "Its harmonic force constants come from moving each atom by ±0.02 Å, in r²SCAN in a supercell of 216 atoms. HSE06's and PBEsol's are those, plus the method's own difference from r²SCAN in 64 atoms. Each supercell has one k-point, away from Γ, and a cutoff of 420 eV.", "Its third- and fourth-order constants were fitted to the forces in small, randomly shaken supercells, in r²SCAN and in PBEsol. HSE06 has no fit of its own. It takes r²SCAN's, with the third order multiplied by 1.02, the ratio of the two methods' cubic forces in one shaken supercell.", "The conductivity is the lattice's alone, with three-phonon, four-phonon and natural isotope scattering, and is a mean over directions unless one is named. Relaxation times were summed over a mesh of 29,791 wavevectors, except in the three lowest branches, which our own script summed over 6,000 distinct ones that crowd towards Γ. There the three- and four-phonon rates are interpolated, with the three-phonon ones near Γ calculated on meshes two and four times as fine. For longer waves than were calculated, both are taken to fall as the square of the frequency. What the full solution of the Boltzmann equation adds to the relaxation times' result was taken from a mesh of 9,261 wavevectors, and the tunnelling between branches was added."], "known_error": "This method missed our pass mark against measurements at 300 K. For 11 impurities that give few free carriers, r²SCAN's added thermal resistivity is typically off by a factor of 1.6, either way, where the mark was 1.5. The worst three are off by 2.5 to 3, and the conductivity itself typically by 22%. Of 21 pairs of their samples that differ clearly, 15 are in the right order. A twelfth impurity gave no result. No interstitial is in that check. It's much worse for dopants that give free carriers. For five in Si, 3C-SiC and GaN, the measured added resistivity is typically four times r²SCAN's, and can be far more, probably because the carriers' own scattering is left out. So these values aren't those of a crystal with that many free carriers. The change in the force constants is cut off beyond the nearest atoms, in every method alike. Against r²SCAN's own forces for a frozen sound wave, on ten dopants, that put the bonds' part of the scattering off by about 10% in the middle of the acoustic band, and by a typical factor of 1.5 (2.7 at worst) at the lowest frequencies tested, either way. Against published calculations of 12 defects, r²SCAN's added resistivity is within 40% for nine. For three shallow dopants it's about two to four times smaller than theirs, which we haven't explained."}, "results": {"r²SCAN": {"mean_conductivity_at_300_K_without_free_carriers_W_per_m_K": {"pure": 159, "1e17 per cm³": 159, "1e18 per cm³": 157, "1e19 per cm³": 145, "1e20 per cm³": 92.3, "1e21 per cm³": 34.9}, "defects_per_cm3_that_lower_it_by": {"a tenth": 1.1e+19, "half": 1.6e+20}, "with_1e20_defects_per_cm3": {"fall_at_300_K_percent": 42, "added_thermal_resistivity_at_300_K_m_K_per_kW": 4.5, "conductivity_at_300_K_with_part_of_the_scattering_W_per_m_K": {"the change of the bonds alone, as if the guest had no mass": 114}, "other_conductivities_W_per_m_K": {"at 200 K": {"pure": 285, "with_defects": 139}, "at 400 K": {"pure": 110, "with_defects": 71.1}, "at 600 K": {"pure": 67.1, "with_defects": 49.0}, "with boundaries that limit free paths to 20 nm, at 300 K": {"pure": 17.9, "with_defects": 13.7}, "with boundaries that limit free paths to 100 nm, at 300 K": {"pure": 46.2, "with_defects": 27.8}, "with boundaries that limit free paths to 1000 nm, at 300 K": {"pure": 95.0, "with_defects": 49.2}}, "below_which_half_of_the_heat_is_carried_by_relaxation_times_at_300_K": {"frequency_THz": {"pure": 3.1}, "free_path_nm": {"pure": 370}}, "mean_scattering_rates_of_phonons_at_300_K_per_ns": {"1 THz": {"by_the_defects": 0.1, "by_their_bonds_alone": 0.013, "in_the_pure_crystal": 0.95}, "1.5 THz": {"by_the_defects": 0.6, "by_their_bonds_alone": 0.078}, "2 THz": {"by_the_defects": 2.2, "by_their_bonds_alone": 0.31, "in_the_pure_crystal": 5.5}, "3 THz": {"by_the_defects": 16, "by_their_bonds_alone": 3.5, "in_the_pure_crystal": 14}, "4 THz": {"by_the_defects": 53, "by_their_bonds_alone": 42, "in_the_pure_crystal": 41}, "6 THz": {"by_the_defects": 110, "by_their_bonds_alone": 110, "in_the_pure_crystal": 53}}}, "lowest_resonance": {"frequency_THz": 6.5}, "the_guest's_neighbours": [{"to": "4 Si", "distance_Å": 2.46, "stretching_constant_eV_per_Å2": 4.8}, {"to": "6 Si", "distance_Å": 2.75, "stretching_constant_eV_per_Å2": 2.1}], "principal_stiffnesses_against_moving_that_atom_alone_eV_per_Å2": {"V": [10.1, 10.1, 10.1]}}, "HSE06": {"mean_conductivity_at_300_K_without_free_carriers_W_per_m_K": {"pure": 167, "1e17 per cm³": 167, "1e18 per cm³": 166, "1e19 per cm³": 152, "1e20 per cm³": 95.6, "1e21 per cm³": 35.9}, "defects_per_cm3_that_lower_it_by": {"a tenth": 1.1e+19, "half": 1.5e+20}, "with_1e20_defects_per_cm3": {"fall_at_300_K_percent": 43, "added_thermal_resistivity_at_300_K_m_K_per_kW": 4.5, "conductivity_at_300_K_with_part_of_the_scattering_W_per_m_K": {"the change of the bonds alone, as if the guest had no mass": 119}, "other_conductivities_W_per_m_K": {"at 200 K": {"pure": 302, "with_defects": 144}, "at 400 K": {"pure": 116, "with_defects": 73.9}, "at 600 K": {"pure": 70.9, "with_defects": 51.2}, "with boundaries that limit free paths to 20 nm, at 300 K": {"pure": 18.1, "with_defects": 13.7}, "with boundaries that limit free paths to 100 nm, at 300 K": {"pure": 46.6, "with_defects": 27.7}, "with boundaries that limit free paths to 1000 nm, at 300 K": {"pure": 97.0, "with_defects": 49.1}}, "below_which_half_of_the_heat_is_carried_by_relaxation_times_at_300_K": {"frequency_THz": {"pure": 3.0}, "free_path_nm": {"pure": 440}}, "mean_scattering_rates_of_phonons_at_300_K_per_ns": {"1 THz": {"by_the_defects": 0.11, "by_their_bonds_alone": 0.017, "in_the_pure_crystal": 0.88}, "1.5 THz": {"by_the_defects": 0.62, "by_their_bonds_alone": 0.095, "in_the_pure_crystal": 2.3}, "2 THz": {"by_the_defects": 2.3, "by_their_bonds_alone": 0.36, "in_the_pure_crystal": 5.0}, "3 THz": {"by_the_defects": 17, "by_their_bonds_alone": 4.0, "in_the_pure_crystal": 13}, "4 THz": {"by_the_defects": 58, "by_their_bonds_alone": 46, "in_the_pure_crystal": 39}, "6 THz": {"by_their_bonds_alone": 110, "in_the_pure_crystal": 56}}}, "lowest_resonance": {"frequency_THz": 6.6}, "the_guest's_neighbours": [{"to": "4 Si", "distance_Å": 2.47, "stretching_constant_eV_per_Å2": 4.8}, {"to": "6 Si", "distance_Å": 2.75, "stretching_constant_eV_per_Å2": 2.4}], "principal_stiffnesses_against_moving_that_atom_alone_eV_per_Å2": {"V": [10.2, 10.2, 10.2]}}, "PBEsol": {"mean_conductivity_at_300_K_without_free_carriers_W_per_m_K": {"pure": 127, "1e17 per cm³": 127, "1e18 per cm³": 126, "1e19 per cm³": 118, "1e20 per cm³": 81.1, "1e21 per cm³": 32.2}, "defects_per_cm3_that_lower_it_by": {"a tenth": 1.5e+19, "half": 2.1e+20}, "with_1e20_defects_per_cm3": {"fall_at_300_K_percent": 36, "added_thermal_resistivity_at_300_K_m_K_per_kW": 4.5, "conductivity_at_300_K_with_part_of_the_scattering_W_per_m_K": {"the change of the bonds alone, as if the guest had no mass": 96.6}, "other_conductivities_W_per_m_K": {"at 200 K": {"pure": 231, "with_defects": 123}, "at 400 K": {"pure": 87.3, "with_defects": 61.3}, "at 600 K": {"pure": 52.9, "with_defects": 41.4}, "with boundaries that limit free paths to 20 nm, at 300 K": {"pure": 15.3, "with_defects": 12.0}, "with boundaries that limit free paths to 100 nm, at 300 K": {"pure": 36.2, "with_defects": 23.7}, "with boundaries that limit free paths to 1000 nm, at 300 K": {"pure": 73.1, "with_defects": 42.7}}, "below_which_half_of_the_heat_is_carried_by_relaxation_times_at_300_K": {"frequency_THz": {"pure": 2.6}, "free_path_nm": {"pure": 540}}, "mean_scattering_rates_of_phonons_at_300_K_per_ns": {"1 THz": {"in_the_pure_crystal": 1.1}, "1.5 THz": {"in_the_pure_crystal": 2.8}, "2 THz": {"in_the_pure_crystal": 6.3}, "3 THz": {"in_the_pure_crystal": 21}, "4 THz": {"in_the_pure_crystal": 66}, "6 THz": {"in_the_pure_crystal": 84}}}, "lowest_resonance": {"frequency_THz": 6.3}, "the_guest's_neighbours": [{"to": "4 Si", "distance_Å": 2.45, "stretching_constant_eV_per_Å2": 4.7}, {"to": "6 Si", "distance_Å": 2.74, "stretching_constant_eV_per_Å2": 2.0}], "principal_stiffnesses_against_moving_that_atom_alone_eV_per_Å2": {"V": [9.8, 9.8, 9.8]}}}, "structure": {"host": {"cell_in_Å": {"r²SCAN": {"a": 5.44}, "HSE06": {"a": 5.432}, "PBEsol": {"a": 5.436}}, "sites_in_r²SCAN": [["Si", "8a", 0.125, 0.125, 0.125]], "origin_choice": 2, "starting_structure": "a measured one from the Crystallography Open Database"}, "the_guest's_place_in_r²SCAN_as_fractions_of_the_cell": [0.875, 0.375, 0.875], "nearby_atoms_in_r²SCAN_in_Å_from_the_guest_with_x_along_a_and_y_in_the_plane_of_a_and_b": [["V", 0.0, 0.0, 0.0], ["Si", 1.42, -1.42, 1.42], ["Si", 1.42, 1.42, -1.42], ["Si", -1.42, -1.42, -1.42], ["Si", -1.42, 1.42, 1.42], ["Si", 0.0, 0.0, 2.75], ["Si", 0.0, 2.75, 0.0], ["Si", -2.75, 0.0, 0.0], ["Si", 2.76, 0.0, 0.0], ["Si", 0.0, -2.76, 0.0], ["Si", 0.0, 0.0, -2.76]]}, "notes": {"on all the methods": ["These values are for this defect alone, spread at random, with no clusters or precipitates. The higher concentrations may be far more than the crystal can dissolve.", "A charged defect comes with free carriers or with other defects that balance its charge, and their own scattering is left out, as is any heat that carriers conduct. For a shallow dopant, the free carriers can scatter more than the dopant does.", "Scattering by the defect's spin, or by its hopping between equivalent distortions, is left out.", "Spin–orbit coupling is left out.", "In r²SCAN, the added resistivity at 1e20 per cm³ changes by 2.1% without the finest mesh of wavevectors, by relaxation times.", "The pure crystal's own force constants and scattering rates were calculated once beforehand, in 83 core-hours, which the runs below leave out.", "VASP prints its BRMIX warning once in a charged cell's first, rough run, since that starts from neutral atoms' density. That one is harmless."]}, "run_times": ["r²SCAN relaxation in VASP, 2 runs (65 to 217 atoms): 446 to 1,835 s each on 32 vCPUs (Intel Xeon).", "r²SCAN relaxation in VASP (65 atoms): 125 s on 16 vCPUs (AMD EPYC).", "r²SCAN force constants in VASP (65 atoms): 922 s on 16 vCPUs (AMD EPYC).", "the change in the force constants, and the supercell's stability, 4 runs: 1 to 3 s each on 4 vCPUs (AMD EPYC, Intel Xeon).", "r²SCAN force constants in VASP, 3 runs (217 atoms): 2,458 to 4,068 s each on 32 vCPUs (AMD EPYC, Intel Xeon).", "the T-matrix, and the Boltzmann equation in phono3py, 3 runs: 248 to 340 s each on 16 vCPUs (AMD EPYC).", "the scattering's phase shifts, for any resonances, 3 runs: 55 to 92 s each on 16 vCPUs (AMD EPYC).", "HSE06 relaxation in VASP (65 atoms): 631 s on 16 vCPUs (AMD EPYC).", "HSE06 single point, with the orbitals' phases, in VASP (65 atoms): 429 s on 16 vCPUs (AMD EPYC).", "HSE06 force constants in VASP, 3 runs (65 atoms): 1,248 to 1,732 s each on 16 vCPUs (AMD EPYC, Intel Xeon).", "PBEsol relaxation in VASP (65 atoms): 117 s on 16 vCPUs (AMD EPYC).", "PBEsol force constants in VASP (65 atoms): 614 s on 16 vCPUs (Intel Xeon)."]}